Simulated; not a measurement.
{"formula": "Ca2Zn", "space_group": "I4/mmm", "property": "optical response and colour of a metal", "method": {"name": "r²SCAN", "program": "dft", "known_error": "In our tests on 21 metals, its reflectance near 633 nm missed the measured one by 4 percentage points in the median, but by 19 to 28 in copper, TiN and AuAl₂, and in an earlier test by 38 in VN."}, "notes": ["The spectrum is that of independent particles, without local fields or spin–orbit coupling. The free electrons' damping isn't calculated, but taken as 0.1 eV. The transitions between bands are smeared by 0.1 eV, and their lifetimes, which would smooth peaks and dips, are left out.", "A reflectance is a flat surface's at normal incidence, and the colour is that of its mirror reflection in daylight. They and ε are means over polarisations. The film is free-standing and has that mean ε, and the sunlight is AM1.5G. The sphere is far smaller than the wavelength, and a value for a range is a mean over photon energy.", "The lowest plasmon is taken as the first energy at which ε₁ rises through zero with an ε₂ under 2, or under 5 if that zero is sharp. The strongest peak of energy loss can lie far higher. Over 8 eV ε₁ often grazes zero, so the plasmon can be many eV wide, and another zero could have counted. Its energy hasn't been tested against measurement."], "caution": "The crystal's structure or ground state is in some doubt; see the notes after the results.", "values": {"unscreened_plasma_energy_of_free_electrons_eV": 4.68, "least_unscreened_plasma_energy_over_polarisations_eV": 4.63, "polarisation_of_plasmon_and_onset": "none, as they are those of the mean ε", "lowest_plasmon_eV": 9.71, "interband_onset_eV": null, "reflectance_percent": {"450 nm": 51, "550 nm": 75, "633 nm": 78, "650 nm": 79}, "permittivity_at_633_nm": {"ε1": -11, "ε2": 5.8}, "interband_ε2": {"0.5 eV": 61, "0.75 eV": 28, "1 eV": 18, "1.25 eV": 14, "1.5 eV": 14, "2 eV": 5.2, "3 eV": 2.8, "5 eV": 3.5}, "plasmonic_quality_−ε1/ε2_at_633_nm": 1.9, "colour_CIELAB": {"L*": 89, "a*": -4, "b*": 19, "C*": 20}, "sunlight_absorbed_by_an_opaque_piece_percent": 29, "daylight_through_a_10_nm_film_percent": 58, "width_of_hyperbolic_range_eV": 0.0, "absorption_of_a_small_sphere_in_water_um2_per_um3": {"400 to 700 nm": 55, "700 to 1350 nm": 5.6}, "mean_interband_ε2_from_800_to_2500_nm": 23}, "structure": {"cell": {"a": 3.703, "c": 13.239}, "sites": [["Ca", "4e", 0, 0, 0.3661], ["Zn", "2a", 0, 0, 0]], "relaxed_in": "r²SCAN", "starting_structure": "a calculated one from the Open Quantum Materials Database"}, "ground_state": {"method": "r²SCAN", "program": "dft", "energy_above_hull_meV_per_atom": 0, "magnetic_order": "none"}, "notes_on_the_results": {"notes": ["The free electrons' plasma energy is 4.68 eV (4.6 across c and 4.8 along c). The mean ε₁ first rises through zero at 4.07 eV, but with an ε₂ of 3.8 that is too damped to count as a plasmon. With such a loss a zero counts only if its width is under a fifth of its energy, and this one's width is more than that energy. The lowest zero that is sharp, or has little loss, is the plasmon at 9.71 eV.", "Up to 8 eV, the mean ε₂ of the transitions between bands has local peaks of 3.6 at 2.8 eV and 4.4 at 4.3 eV. It is already over 1 at 0.3 eV, the lowest energy that is looked at, so no onset is given. A clear window, in which it stays under 1 just above the plasmon, is looked for only where the plasmon lies under 5 eV.", "Between 0.5 and 5 eV, a small sphere of it in water absorbs with its most prominent peak at 2.52 eV, where its cross-section for each volume is 96 μm² per μm³ and ε is −3.4 + 2.6i for the polarisation that absorbs most. The sphere's plasmon needs ε₁ near −3.5 and a small ε₂.", "From 3.88 eV to 4.81 eV, ε₁ is negative for one polarisation and positive for another, and that is the widest of several such stretches. But to count as hyperbolic it has to be larger in size than ε₂ in both, and no such range is 0.05 eV wide. Within that stretch it comes nearest at 4.23 eV, where ε is −0.61 + 4.4i across c and 0.61 + 4.3i along c.", "The remaining notes are on the crystal's structure and ground state.", "Learned potentials relaxed some other structures of this formula and put them higher, and DFT didn't calculate them, so one may still be lower."]}, "run_times": {"this_property": ["r²SCAN single point with independent-particle optics (3 atoms, 800 k-points, 36 empty bands): 4.8 min on 4 vCPUs (AMD EPYC)."]}}